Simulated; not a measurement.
{"formula": "Fe2MnSi", "space_group": "Fm-3m", "property": "Raman spectrum", "method": {"name": "harmonic modes at Γ, from force constants by displacements in r²SCAN", "program": "The DFT code, with our own scripts for the modes and their symmetries", "known_error": "In our tests on 8 metals, half of 23 measured Raman lines were met within 2.1%, but three were 13 to 15% off."}, "notes": ["The lines' areas aren't calculated.", "The magnetic order has less symmetry than the atoms, and the modes are averaged over its domains, so any splitting that it causes is left out.", "Scattering by magnons is left out.", "The k-points can move a metal's low modes far: in our tests a denser mesh raised one by half in one metal, and made a large imaginary one real in another.", "The remaining notes are on the crystal's structure and ground state.", "A real form can lie above another if it is made at high pressure or temperature. DFT can also misrank two forms, as r²SCAN puts rutile above anatase, and hcp Co above bcc.", "r²SCAN puts the magnetic metals Cr, Fe and Co too low in energy beside many of their compounds, so one that has been made can seem unstable, most of all where that element is among its competing phases.", "r²SCAN can give a metal moments that are too large, or that the real one lacks, and can choose the wrong order."], "caution": "Some of these results are doubtful; see the notes after them.", "structure": {"cell": {"a": 5.57}, "sites": [["Fe", "8c", 0.25, 0.25, 0.25], ["Mn", "4a", 0, 0, 0], ["Si", "4b", 0.5, 0.5, 0.5]], "relaxed_in": "r²SCAN", "starting_structure": "a calculated one from the Materials Project"}, "values": {"lines_allowed_by_symmetry": 1, "strongest_line_cm-1": 295, "strongest_line_percent_of_area": null, "strongest_line_efficiency_1e-9_per_cm_per_sr": null, "total_efficiency_1e-9_per_cm_per_sr": null, "lines": [{"frequency_cm-1": 295, "symmetry": "T2g", "kinetic_energy_and_motion": "Fe 100%"}], "optical_modes_by_where_symmetry_allows_them": {"Raman": "T2g", "infrared": "2T1u"}}, "ground_state": {"method": "r²SCAN", "program": "dft", "energy_above_hull_meV_per_atom": 85, "magnetic_order": "antiferromagnetic"}, "notes_on_the_results": {"notes": ["In r²SCAN the crystal has no gap, so any laser would be in resonance.", "A separate calculation of its harmonic spectrum, by frozen waves, found no imaginary mode at its own wavevectors.", "The remaining notes are on the crystal's structure and ground state.", "Another structure of this formula, one built by analogy with a form of Fe₂CoSi, in space group F-43m, lies 6 meV per atom below the crystal.", "In its magnetic order, a distortion strains the crystal by up to 0.4% and shifts atoms by up to 0.03 Å, which is averaged out in the structure that is given."]}, "run_times": {"this_property": ["r²SCAN finite-difference Γ-point phonons with their ground state (8 atoms, 1,323 k-points, spin-polarised): 9.7 min on 16 vCPUs (AMD EPYC)."]}}